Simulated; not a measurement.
{"film": "CuAl", "face": "η₂-CuAl(001)", "precursor": "[Cu(iPr-amd)]2", "co_reactants": ["AlCl3", "H2"], "abbreviations": {"HiPr-amd": "N,N'-diisopropylacetamidine, C8H18N2", "iPr-amd": "N,N'-diisopropylacetamidinate, C8H17N2"}, "about": "A calculated cycle of thermal atomic layer deposition (ALD), in growth on one face of the film itself, so it says nothing of nucleation on another material. Its values are calculated, and use a measurement only where they say so. The precursor and the process may never have been tried, and volatility wasn't calculated. * marks an adsorbed species, (g) a gas and (s) a solid. Formulas show which atoms are joined, and no multiple bonds.", "caveat": "In rev-vdW-DF2's tests of this slab with Cl, CO and an adatom, a finer k-mesh than the energies' moved an energy of adsorption by up to 0.02 eV (1.6%), a wider cell (where the site was the same) by 0.01 eV (1.1%), and more held layers by 0.05 eV (3.6%), where the percentages are of those energies' mean size. The film is taken to be this form of the crystal, though it may grow in another, or be amorphous.", "series": ["Thermal ALD on η₂-CuAl(001) with AlCl3 and then H2, in which the metal's precursor changes", "Thermal ALD on η₂-CuAl(001) from [Cu(iPr-amd)]2, in which the co-reactant changes", "Thermal ALD from [Cu(iPr-amd)]2 and AlCl3 and then H2, in which the film or its face changes"], "conditions": "[Cu(iPr-amd)]2 at 10 Pa for 2 s, then AlCl3 at 100 Pa for 10 s, then H2 at 100 Pa for 10 s, each followed by 5 s in vacuum. Single Cu(iPr-amd) units are in equilibrium with larger molecules, which are taken to land as such units with no barrier. Single AlCl3 units are in equilibrium with larger molecules, which are taken to land as such units with no barrier.", "method": {"slab": "The slab was cut from the crystal at rev-vdW-DF2's lattice (a = 12.064, b = 4.085, c = 6.914 Å), and is 11.3 Å thick, with its lowest 70% of atoms held and Al and Cu outermost. That cell is monoclinic, with β = 124.9°. In rev-vdW-DF2 it had the lowest surface energy of 43 endings of 6 low-index faces that aren't polar, each in its smallest cell, at chemical potentials midway between those of the film's equilibria with its two neighbouring solids.", "dft": "Plane-wave PAW DFT in our DFT code. Each adsorbed fragment and each step was calculated alone on a slab about 11 to 14 Å wide. Learned potentials proposed poses and paths, and rev-vdW-DF2 gave the structures and the adsorbates' harmonic vibrations. r²SCAN+rVV10, optB88-vdW and RPBE are single points on those. optB88-vdW is close kin to rev-vdW-DF2, so their agreement shows little. RPBE has no dispersion, and can leave a molecule unbound on those structures, which acts as a false barrier to its landing, so its kinetics means little for bulky precursors.", "network": "The steps were listed by rule: the loss of each ligand, the scissions of small fragments, chosen transfers of H and of ligands, and the ways to volatile products. A step outside that list may be faster. A metal complex or silane that any of our cycles doses is taken only in the pose in which it lands, even where a step makes it on the face. Some have a form that is lower by 0.2 to about 2 eV, so such a step can be far too slow. A larger ligand breaks down only by the one or two routes that a rough search with the learned potential PET-MAD found easiest, and takes H in one order. That choice matters: for one Ru precursor, adding other cycles' carbon fragments cut the growth 7 to 600 times, and the precursor's own deposition thousands of times. The co-reactant by itself runs on all this cycle's steps, which depend on the precursor's ligands, so its own deposit, and whether growth counts as self-limited, can differ greatly between cycles on one face.", "rates": "Harmonic transition-state theory, on the adsorbates' own modes less a saddle's lowest, with those under 50 cm⁻¹ raised to that, and ideal gases with their full entropy. There's no tunnelling, and equivalent paths count once. Diffusion and a molecule's landing in its adsorbed state are assumed to have no barrier. An atom joins or leaves a solid, with no barrier, as a bare adatom. On a flat face a lone one usually lies well above the solid, so the last ligand may leave more easily at a real step or island. A metal atom can also do so with one of the face's O, as at a kink, and in a further run with one halogen. Either can give etching, which may or may not be real. Where DFT's layers of a compound film's own elements, or of Al or Zn, gather into islands, atoms also pass straight between those and the solids, which can speed etching as well as growth, though a step's values are a lone adatom's. Other atoms first have to leave theirs.", "simulation": "Our own mean-field rate equations, with 15 sites a nm² and nothing fitted to measurements, ran from the clean face for up to 100 cycles. Residues can go on building up for thousands, so even a growth that isn't marked as still changing may later fall, or stop. By-products never return, one with a metal, Si or B but no C or H leaves no faster than its vapour pressure in that functional allows (where it isn't also a reactant, and the calculated solids and 100 Pa of O2 can make it up; RPBE's is often many powers of ten above the others', and can give false etching), and the face keeps its structure. In a cycle, residues stay on top and block the face, and a solid that their chemical potentials favour is only noted. The precursor was also run by itself, on the steps that all its cycles on this face share, and once more with its metal's carbides, nitrides, oxides and phosphides free to grow and one atomic layer of the film within reach. Any carbon of its own can also become graphite, with no barrier, in a third such run, and in no other. In those three its own O, and its N except on a nitride, are crowded as its other fragments are. No other solid has a surface of its own, so the model can miss the growth of an oxide that ends a real window. The cycles ended sooner only where they repeated exactly, or were very slow to integrate. Any others are marked as still changing if their deposit varied by over 5% plus 0.005 atoms a nm² in the last 30, unless they swing. A swing's mean can depend on the time steps. The metal and each calculated compound of the film's two elements can grow, with no barrier to nucleation or to mixing, though a bare metal atom reaches a compound only through its pure solid, and one atomic layer of the earlier film can react in each cycle, or in the whole of a reactant's run by itself. Many windows rest on that depth. Bare foreign adatoms that are under 1e-20 a site name no solid, unless the face also holds islands of them, or bare carbon chains.", "crowding": "A fragment's binding weakens as in DFT's layers of it, or of one with the same two or more atoms other than H, and steeply beyond the densest, which a small cell can make too sharp for a large ligand. Any other, and NH3, is raised by the layer's spreading pressure times its van der Waals footprint, and if it's volatile by at most its binding. Any attraction in DFT's layers is left out, unless single atoms gather into islands. A gas with a calculated vapour pressure counts as volatile above 1e-4 Pa, a sharp switch that can itself start or stop the growth. Only this cycle's own layers lend their curves, so another cycle on this face may crowd the same fragment differently. A molecule that may lie on top of the layer takes almost no room, so one that evaporates slowly can pile up past a layer. A metal complex's saddle is raised as its reactants are, and any other by the mean of its two sides. There are no hydrogen bonds between unlike species, so NH3 and H2O are hindered too much. In 5678 of our rev-vdW-DF2 calculations of a fragment or a saddle in a layer of another, made after this rule was chosen, the mean rise was 0.52 eV, and 0.80 eV by this rule, whose mean error was 0.50 eV (77% of the rises' mean size). 40% of those layers were of O, CO, Cl or F, and 75% on pure metals. A full layer can jam, since a step's products need their whole size in it, which can give a false lack of growth. Growth can be very sensitive to those sizes: making one residue 7% smaller cut one cycle's a hundredfold, and giving fragments that differ only in H their own sizes, in place of one, moved some onsets by over 200 K, in several functionals alike. The model also assumes that H crowds only H, that bare metal atoms crowd only each other, that a co-reactant's own O, N, halogen, Si, B, Al or Zn species crowd only each other (but for O beside a halide or oxide precursor), and that all the rest crowd each other. In DFT's layers those groups do crowd each other. The assumption stands in for a real layer's defects and for reactions on top of it, so the groups' amounts can add up to more than a real face holds. One further run has a single group. Where a layer was calculated in two cells, and its lone fragment binds more strongly in the wider one than in the narrower, that gain is left out, as is any smaller repulsion."}, "checks_against_measurements": ["This model missed our pass mark against published processes (70% of each outcome right, and temperatures within 50 K, better than guessing their median and 75% in order). So did an earlier version, whose cases guided its changes. It ran at its own doses, on flat faces, and is fitted to no case, but wasn't built blind to any. Growth counted, self-limited or not, at any temperature that the paper tried, unless one foreign solid stayed favoured. The figures are rev-vdW-DF2's. Its new cases are too few for a pass. Of 6 processes that grew the metal, it grew it in 3, but all of those are just old cases with one more dose. In 6 that grew an oxide or a nitride, it grew no metal, but nothing else either. For 7 precursors, its temperatures of decomposition were a mean 219 K from the published ones (42% of the absolute temperature; +162 K with its sign), or 120 K (23%; +40 K) if their carbon can become graphite, against 85 K for guessing their median. Many of the published ones are only upper bounds, and one is disputed. On the old cases, which are no test of the changes, it grew the metal in 19 of the 24 that did (RPBE in 4, and rev-vdW-DF2 in 2 if every adsorbate crowds every other), and wrongly in 3 of the 11 that didn't. It was off by 78 K (16%; +58 K) in 18 lowest reported temperatures of growth, against 47 K for guessing, and by 267 K (50%; +255 K) in 8 of decomposition, or 126 K (24%; +37 K) with graphite, against 86 K. Temperatures outside 50 to 650 °C count as those ends, and without graphite 9 of the 15 precursors didn't decompose below 650 °C. Most of the processes that grew the metal burn the ligands of Ru, Rh or Ir, and none confirms the model's growth from a chloride, or of a silicide or an aluminide.", "The model also missed our pass mark on published processes for Co, Cu, Ni, Pt, W and four nitrides, with no silicide or aluminide among them. They were listed beforehand, but the model was then changed after runs on closely related cycles, and a few weren't calculated. In rev-vdW-DF2 it grew the metal in 13 of 15 that did (7 if every adsorbate crowds every other, and 4 in RPBE), though two of those were only a Cu precursor's own decomposition. The count stayed at 13 until more of nitrogen's steps were added, which made it 14, but that came after these results had been seen, so the gain is no test. It grew the metal in just 2 of 12 more that had been set aside as poorer tests. It grew a conducting nitride in 2 of 10 that did, and only from 450 °C. Of 28 that gave an oxide, another nitride or nothing, it wrongly grew the conductor in 11 (4 with that crowding), and nothing in 14. With O₂ or O₃ as the only co-reactant, all 12 processes of Co, Cu, Ni and W really gave oxides, but it gave the metal in 7. It was off by a mean 122 K (23% of the absolute temperature; +89 K with its sign) in 11 lowest reported temperatures of growth, most of all on the nitrides, against 79 K for guessing their median. In 11 temperatures of decomposition, many only bounds and none on Cu or Ni, it was off by 264 K (51%; +264 K), or 135 K (26%; +84 K) with graphite, against 66 K. Those figures count as 650 °C the 2 that didn't grow below that, and the 7 that didn't decompose (1 with graphite).", "Against the tabulated enthalpies of 26 whole reactions of 12 precursors (halides, carbonyls and RuO₄), for each molecule of precursor, the mean absolute error was 1.57 eV (47% of the mean size) in rev-vdW-DF2, 1.59 (47%) in r²SCAN+rVV10, 1.94 (57%) in optB88-vdW and 1.76 (52%) in RPBE. Every one was too far uphill in every method, so the methods' spread doesn't show this error. VASP repeated three of them in all but RPBE, and was a further 0.05 to 0.36 eV uphill (2% to 13% of the error). In rev-vdW-DF2, 93 differences between them of over 0.3 eV (5.1 on average) were 15% off, and 95% had the right sign. So rev-vdW-DF2 missed our pass mark (0.5 eV and 15%). For 3 that burn two precursors' ligands, the mean absolute error was 5.53 eV (8.9% of the mean size) in rev-vdW-DF2, 4.46 (7.1%) in r²SCAN+rVV10, 5.67 (9.1%) in optB88-vdW and 4.88 (7.8%) in RPBE. So rev-vdW-DF2 missed our pass mark (the same).", "Against 15 barriers of small molecules on Ru, Rh, Ir and NiAl, derived from measurements (three are those of functionals that match molecular beams, one of them RPBE), the mean absolute error was 0.41 eV (46% of the mean size) in rev-vdW-DF2, 0.50 (55%) in r²SCAN+rVV10, 0.35 (39%) in optB88-vdW and 0.16 (18%) in RPBE. On average rev-vdW-DF2 put the 7 from the gas 0.56 eV (77%) too low, the 5 splittings on the surface 0.29 eV (31%) too low and the 3 recombinations 0.28 eV (22%) too high. In rev-vdW-DF2, 29 differences between them of over 0.2 eV (0.87 on average) were 58% off, and 86% had the right sign. So rev-vdW-DF2 missed our pass mark (0.2 eV and 25%, with differences under 50% off and 85% right in sign). RPBE met it. Trends between faces are barely tested. No measured case had a halogen, a precursor or a large ligand, or was on Mo or a silicide.", "Against 9 binding energies of H, O and small molecules on Ru, Rh and Ir, derived from measurements, the mean absolute error was 0.33 eV (29% of the mean size) in rev-vdW-DF2, 0.49 (43%) in r²SCAN+rVV10, 0.33 (29%) in optB88-vdW and 0.29 (25%) in RPBE. In rev-vdW-DF2, all of them were too strong. RPBE's error is mostly that of NH₃ and two alkanes, which it binds too weakly or not at all. In rev-vdW-DF2, 7 differences between them of over 0.2 eV (0.61 on average) were 25% off, and 100% had the right sign. So rev-vdW-DF2 missed our pass mark (0.2 eV and 25%, with differences under 50% off and 85% right in sign). Trends between faces are barely tested. No measured case had a halogen, a precursor or a large ligand, or was on Mo or a compound."], "this_network": {"fragments": 98, "steps": {"with a saddle": 133, "dropped, since a fragment of theirs falls apart by itself": 1}, "layers": 16}, "how_steps_are_given": "Each functional's list is the reaction energy and the barrier (electronic, in eV), and log10 of the rate constant per second at 200, 300 and 400 °C. All are for the bare face, and count from reactants that lie apart, so crowding changes them. A rate is the constant times each reactant's coverage, and a landing's is for one site at its dose's pressure. The bonds and the prefactor are rev-vdW-DF2's, and the prefactor goes with the electronic barrier at 300 °C. The lists of fastest steps rank only scissions, chosen transfers and desorption, and not additions or most other reverse steps, which may be faster.", "cycle": {"simulation": "rev-vdW-DF2's at 425 °C", "outcome": "self-limited growth, off the film's composition, with solid C favoured", "its last cycle's balance for each Cu atom, to two figures, without traces but with side reactions, which an endless supply of gas can make huge": "0.5 [Cu(iPr-amd)]2(g) + 1.7 AlCl3(g) + 0.86 H2(g) → Cu(s) + 0.079 AlHCl2(g) + 1.7 AlCl(g) + 0.77 CH3CH(CH3)NCHCH3(g) + 0.36 CH2CCH2(g) + 0.15 CH3CCH(g) + 0.17 C2H4(g) + 0.11 C2H2(g) + 1.2 HCN(g) + 0.51 CH3(g) + 0.2 CH4(g) + 3.4 HCl(g)", "route": "One closed route along that cycle's net flows, for one unit of Cu. Others run beside it, so its net reaction needn't be the balance. On balance this route takes up no H2.", "net": {"reaction": "1/2 [Cu(iPr-amd)]2(g) + 7/6 AlCl3(g) → Cu(s) + 7/6 AlCl(g) + CH3CH(CH3)NCHCH3(g) + 2/3 CH2CCH2(g) + HCN(g) + 7/3 HCl(g)", "electronic energy, and free energy at 200, 300 and 400 °C with each gas at 1 bar, in eV": {"rev-vdW-DF2": [7.45, 3.51, 2.79, 2.08], "r²SCAN+rVV10": [8.29, 4.35, 3.64, 2.92], "optB88-vdW": [7.51, 3.57, 2.85, 2.14], "RPBE": [6.33, 2.39, 1.68, 0.96]}, "agreement": "The functionals agree on the sign at 300 °C, where they differ by up to 1.96 eV, or 72% of its mean size.", "by_other_methods": {"about": "Enthalpy at 298 K, partly from measurement. The gases and the solid's free atoms are in each method, in Gaussians, with rev-vdW-DF2's vibrations. The atoms condense by their elements' measured enthalpies of sublimation (CRC Handbook, 2000), and a compound forms from its elements in rev-vdW-DF2. It has no spin–orbit coupling, whose lowering of a heavy atom would put deposition further downhill. No rate or simulation uses it. Against the tabulated enthalpies of 12 reductions of gaseous halides and oxides by H₂, the mean absolute error was 0.46 eV (20% of the mean size) in ωB97M-V, 0.55 (23%) in ωB97M(2) and 0.35 (15%) in CCSD(T). So ωB97M-V missed our pass mark (0.5 eV and 15%). On the 26 reactions by which the slabs' methods were checked, the mean absolute error was 0.72 eV (21% of the mean size) in ωB97M-V, 0.85 (25%) in ωB97M(2) and 0.32 (9.4%) in CCSD(T). On the 3 that burn ligands, the mean absolute error was 1.68 eV (2.7% of the mean size) in ωB97M-V, 1.68 (2.7%) in ωB97M(2) and 0.32 (2.1%) in CCSD(T) (on the 1 that gave a value). No scored case had Rh or Ir.", "enthalpy_at_25_°C_eV": {"ωB97M-V": 7.12, "ωB97M(2)": 7.48}}}, "doses": [{"dose": "[Cu(iPr-amd)]2", "sum": "1/2 [Cu(iPr-amd)]2(g) → Cu(s) + CH3CH(CH3)NCHCH3(g) + 1/3 CH2CCH2(g) + CHCN* + 11/6 H2(g)", "steps": [{"step": "[Cu(iPr-amd)]2(g) → 2 Cu(iPr-amd)*", "times": "1/2", "rev-vdW-DF2": [-4.18, 0.0, 3.6, 3.6, 3.5], "r²SCAN+rVV10": [-4.56, 0.0, 3.6, 3.6, 3.5], "optB88-vdW": [-4.41, 0.0, 3.6, 3.6, 3.5], "RPBE": [-1.77, 0.0, 3.6, 3.6, 3.5]}, {"step": "Cu(iPr-amd)* → Cu* + iPr-amd*", "rev-vdW-DF2": [-0.21, 0.81, 3.8, 5.3, 6.4], "r²SCAN+rVV10": [0.0, 1.06, 1.2, 3.2, 4.6], "optB88-vdW": [-0.29, 0.73, 4.7, 6.0, 7.0], "RPBE": [-0.18, 0.96, 2.3, 4.0, 5.3], "bonds_at_the_saddle": "Cu–N 3.22 Å", "log10_prefactor": 12.5}, {"step": "iPr-amd* → CH3CH(CH3)NCCH3* + CH3CH(CH3)N*", "rev-vdW-DF2": [0.15, 1.14, 1.1, 3.1, 4.5], "r²SCAN+rVV10": [0.15, 1.31, -0.7, 1.6, 3.2], "optB88-vdW": [0.06, 1.08, 1.8, 3.6, 5.0], "RPBE": [0.15, 1.43, -1.9, 0.6, 2.3], "bonds_at_the_saddle": "C–N 1.95 Å", "log10_prefactor": 13.1}, {"step": "CH3CH(CH3)N* → CH3C(CH3)N* + H*", "rev-vdW-DF2": [-0.22, 0.11, 12.8, 12.8, 12.7], "r²SCAN+rVV10": [-0.03, 0.31, 10.7, 11.0, 11.3], "optB88-vdW": [-0.31, 0.06, 13.0, 13.1, 13.1], "RPBE": [-0.44, 0.11, 12.8, 12.8, 12.8], "bonds_at_the_saddle": "C–H 1.62 Å", "log10_prefactor": 13.8}, {"step": "CH3C(CH3)N* → CH3C(CH2)N* + H*", "rev-vdW-DF2": [-0.02, 1.1, 1.7, 3.5, 4.7], "r²SCAN+rVV10": [0.05, 1.23, 0.3, 2.3, 3.7], "optB88-vdW": [-0.1, 1.05, 2.2, 3.9, 5.0], "RPBE": [0.28, 1.35, -0.9, 1.3, 2.8], "bonds_at_the_saddle": "C–H 1.82 Å", "log10_prefactor": 13.1}, {"step": "CH3C(CH2)N* → CH2C(CH2)N* + H*", "rev-vdW-DF2": [0.2, 1.11, 2.1, 3.9, 5.2], "r²SCAN+rVV10": [0.16, 1.2, 1.1, 3.1, 4.5], "optB88-vdW": [0.15, 1.11, 2.1, 3.9, 5.2], "RPBE": [0.36, 1.23, 0.8, 2.9, 4.3], "bonds_at_the_saddle": "C–H 2.03 Å", "log10_prefactor": 13.7}, {"step": "CH2C(CH2)N* → CH2C(CH)N* + H*", "rev-vdW-DF2": [1.16, 2.01, -6.6, -3.1, -0.7], "r²SCAN+rVV10": [1.41, 2.19, -8.5, -4.7, -2.0], "optB88-vdW": [1.06, 2.04, -6.9, -3.4, -0.9], "RPBE": [1.22, 2.12, -7.7, -4.1, -1.5], "bonds_at_the_saddle": "C–H 1.88 Å", "log10_prefactor": 14.6}, {"step": "CH2C(CH)N* → CH2CN* + CH*", "rev-vdW-DF2": [-0.06, 1.42, -0.6, 1.9, 3.7], "r²SCAN+rVV10": [-0.32, 1.35, 0.2, 2.6, 4.3], "optB88-vdW": [-0.08, 1.42, -0.6, 1.9, 3.7], "RPBE": [-0.31, -0.4, 2.1, 3.8], "bonds_at_the_saddle": "C–C 2.23 Å", "log10_prefactor": 14.4}, {"step": "CH2CN* → CHCN* + H*", "rev-vdW-DF2": [0.31, 1.2, 1.9, 3.9, 5.2], "r²SCAN+rVV10": [0.48, 1.38, 0.0, 2.3, 3.9], "optB88-vdW": [0.21, 1.15, 2.4, 4.3, 5.6], "RPBE": [0.43, 1.33, 0.5, 2.7, 4.2], "bonds_at_the_saddle": "C–H 1.75 Å", "log10_prefactor": 14.4}, {"step": "CH* → C* + H*", "times": "1/3", "rev-vdW-DF2": [0.83, 1.92, -5.7, -2.4, 0.0], "r²SCAN+rVV10": [1.11, 2.23, -9.0, -5.0, -2.3], "optB88-vdW": [0.73, 1.89, -5.4, -2.1, 0.2], "RPBE": [0.84, 1.97, -6.2, -2.8, -0.3], "bonds_at_the_saddle": "C–H 1.81 Å", "log10_prefactor": 14.5}, {"step": "CH* + C* → CHC*", "times": "1/3", "rev-vdW-DF2": [-0.18, 1.57, -3.6, -0.7], "r²SCAN+rVV10": [-0.22, 1.63, -4.2, -1.2, 1.0], "optB88-vdW": [-0.17, 1.63, -4.2, -1.1, 1.0], "RPBE": [-0.3, 1.63, -4.2, -1.2, 0.9], "bonds_at_the_saddle": "C–C 2.07 Å", "log10_prefactor": 13.1}, {"step": "CHC* → C2* + H*", "times": "1/3", "rev-vdW-DF2": [0.29, 0.88, 4.1, 5.5, 6.5], "r²SCAN+rVV10": [0.19, 0.87, 4.2, 5.6, 6.6], "optB88-vdW": [0.25, 0.91, 3.8, 5.3, 6.3], "RPBE": [0.43, 1.13, 3.3, 4.6], "bonds_at_the_saddle": "C–H 1.77 Å", "log10_prefactor": 13.3}, {"step": "CH3CH(CH3)NCCH3* + H* → CH3CH(CH3)NCHCH3*", "rev-vdW-DF2": [-0.11, 0.32, 9.1, 9.6, 10.0], "r²SCAN+rVV10": [-0.06, 0.36, 8.7, 9.3, 9.8], "optB88-vdW": [-0.07, 0.37, 8.6, 9.2, 9.7], "RPBE": [0.07, 0.44, 7.9, 8.6, 9.2], "bonds_at_the_saddle": "C–H 1.59 Å", "log10_prefactor": 12.5}, {"step": "CH3CH(CH3)NCHCH3* → CH3CH(CH3)NCHCH3(g)", "rev-vdW-DF2": [1.75, 1.75, 0.9, 4.0, 6.2], "r²SCAN+rVV10": [1.73, 1.73, 1.1, 4.1, 6.3], "optB88-vdW": [1.93, 1.93, -1.0, 2.4, 4.8], "RPBE": [0.47, 0.47, 13.0, 13.1, 13.1], "log10_prefactor": 19.4}, {"step": "C2* + CH* → CHCC*", "times": "1/3", "rev-vdW-DF2": [-0.53, -1.8, 0.7, 2.5], "r²SCAN+rVV10": [-0.31, 1.68, -4.8, -1.7, 0.4], "optB88-vdW": [-0.52, 1.42, -2.1, 0.5, 2.3], "RPBE": [-0.58, 1.53, -3.3, -0.5, 1.5], "bonds_at_the_saddle": "C–C 1.93 Å", "log10_prefactor": 13.0}, {"step": "CHCC* + H* → CH2CC*", "times": "1/3", "rev-vdW-DF2": [-0.56, 0.68, 6.1, 7.3, 8.1], "r²SCAN+rVV10": [-0.63, 0.71, 5.7, 7.0, 7.9], "optB88-vdW": [-0.45, 0.74, 5.4, 6.7, 7.6], "RPBE": [-0.51, 0.66, 6.3, 7.5, 8.3], "bonds_at_the_saddle": "C–H 1.72 Å", "log10_prefactor": 13.2}, {"step": "CH2CC* + H* → CH2CCH*", "times": "1/3", "rev-vdW-DF2": [-0.57, 0.71, 5.9, 7.2, 8.1], "r²SCAN+rVV10": [-0.63, 0.69, 6.1, 7.4, 8.2], "optB88-vdW": [-0.53, 0.74, 5.6, 6.9, 7.8], "RPBE": [-0.64, 0.68, 6.2, 7.4, 8.3], "bonds_at_the_saddle": "C–H 1.71 Å", "log10_prefactor": 13.4}, {"step": "CH2CCH* + H* → CH2CCH2*", "times": "1/3", "rev-vdW-DF2": [-0.84, 0.84, 4.4, 5.9, 7.0], "r²SCAN+rVV10": [-0.89, 0.93, 3.5, 5.1, 6.3], "optB88-vdW": [-0.79, 0.9, 3.8, 5.4, 6.5], "RPBE": [-0.94, 0.84, 4.4, 5.9, 7.0], "bonds_at_the_saddle": "C–H 1.75 Å", "log10_prefactor": 13.3}, {"step": "CH2CCH2* → CH2CCH2(g)", "times": "1/3", "rev-vdW-DF2": [2.38, 2.38, -6.9, -2.6, 0.4], "r²SCAN+rVV10": [2.46, 2.46, -7.7, -3.3, -0.2], "optB88-vdW": [2.48, 2.48, -7.9, -3.4, -0.3], "RPBE": [1.61, 1.61, 4.3, 6.2], "log10_prefactor": 18.4}, {"step": "2 H* → H2*", "times": "11/6", "rev-vdW-DF2": [0.36, 0.85, 4.6, 6.1, 7.2], "r²SCAN+rVV10": [0.34, 0.98, 3.3, 5.0, 6.2], "optB88-vdW": [0.46, 0.93, 3.8, 5.4, 6.6], "RPBE": [0.26, 0.89, 4.3, 5.8, 6.9], "bonds_at_the_saddle": "H–H 0.97 Å", "log10_prefactor": 13.6}, {"step": "H2* → H2(g)", "times": "11/6", "rev-vdW-DF2": [0.05, 0.05, 12.0, 12.0, 11.9], "r²SCAN+rVV10": [0.05, 0.05, 12.1, 12.0, 11.9], "optB88-vdW": [0.06, 0.06, 11.9, 11.9, 11.8], "RPBE": [-0.01, 0.0, 12.7, 12.5, 12.4], "log10_prefactor": 12.4}, {"step": "Cu* → Cu(s)", "reaction_energy_eV": {"rev-vdW-DF2": -0.56, "r²SCAN+rVV10": -0.84, "optB88-vdW": -0.5, "RPBE": -0.47}}]}, {"dose": "AlCl3", "sum": "7/6 AlCl3(g) + 2/3 CHCN* → 7/6 AlCl(g) + 2/3 HCN(g) + 1/3 C2* + 7/3 Cl*", "steps": [{"step": "AlCl3(g) → AlCl3*", "times": "7/6", "rev-vdW-DF2": [-2.21, 0.0, 4.0, 4.7, 4.8], "r²SCAN+rVV10": [-2.38, 0.0, 3.1, 4.2, 4.7], "optB88-vdW": [-2.28, 0.0, 3.8, 4.7, 4.8], "RPBE": [-1.41, 0.0, 4.8, 4.8, 4.8]}, {"step": "AlCl3* → AlCl2* + Cl*", "times": "7/6", "rev-vdW-DF2": [0.15, 0.56, 7.0, 8.0, 8.7], "r²SCAN+rVV10": [0.25, 0.76, 4.9, 6.3, 7.2], "optB88-vdW": [0.13, 0.55, 7.1, 8.1, 8.8], "RPBE": [0.26, 0.75, 5.0, 6.4, 7.3], "bonds_at_the_saddle": "Al–Cl 2.87 Å", "log10_prefactor": 12.9}, {"step": "AlCl2* → AlCl* + Cl*", "times": "7/6", "rev-vdW-DF2": [0.0, 0.42, 8.9, 9.7, 10.2], "r²SCAN+rVV10": [0.17, 0.71, 5.9, 7.2, 8.1], "optB88-vdW": [-0.07, 0.31, 10.1, 10.6, 11.1], "RPBE": [-0.07, 0.23, 11.0, 11.4, 11.7], "bonds_at_the_saddle": "Al–Cl 3.27 Å", "log10_prefactor": 13.4}, {"step": "CHCN* → CN* + CH*", "times": "2/3", "rev-vdW-DF2": [0.65, 2.12, -8.2, -4.4, -1.7], "r²SCAN+rVV10": [0.56, 2.2, -9.1, -5.1, -2.3], "optB88-vdW": [0.61, 2.05, -7.5, -3.8, -1.2], "RPBE": [0.65, 2.14, -8.4, -4.5, -1.8], "bonds_at_the_saddle": "C–C 2.29 Å", "log10_prefactor": 14.2}, {"step": "AlCl* → AlCl(g)", "times": "7/6", "rev-vdW-DF2": [1.9, 1.9, -3.4, 0.0, 2.3], "r²SCAN+rVV10": [2.16, 2.16, -6.1, -2.3, 0.4], "optB88-vdW": [1.91, 1.91, -3.5, -0.1, 2.2], "RPBE": [1.42, 1.42, 1.7, 4.2, 5.9], "log10_prefactor": 16.7}, {"step": "CH* → C* + H*", "times": "1/3", "values": "as above"}, {"step": "CH* + C* → CHC*", "times": "1/3", "values": "as above"}, {"step": "CHC* → C2* + H*", "times": "1/3", "values": "as above"}, {"step": "CN* + H* → HCN*", "times": "2/3", "rev-vdW-DF2": [0.13, 0.8, 4.4, 5.8, 6.8], "r²SCAN+rVV10": [0.22, 0.89, 3.4, 5.0, 6.1], "optB88-vdW": [0.19, 0.87, 3.6, 5.1, 6.3], "RPBE": [0.1, 0.88, 3.4, 5.0, 6.2], "bonds_at_the_saddle": "C–H 1.29 Å", "log10_prefactor": 12.8}, {"step": "HCN* → HCN(g)", "times": "2/3", "rev-vdW-DF2": [1.39, 1.39, 2.2, 4.6, 6.4], "r²SCAN+rVV10": [1.35, 1.35, 2.6, 5.0, 6.7], "optB88-vdW": [1.5, 1.5, 1.0, 3.7, 5.6], "RPBE": [0.89, 0.89, 7.5, 9.0, 10.1], "log10_prefactor": 16.9}]}, {"dose": "H2", "sum": "1/3 CHCN* + 11/6 H2(g) + 1/3 C2* + 7/3 Cl* → 1/3 CH2CCH2(g) + 1/3 HCN(g) + 7/3 HCl(g)", "steps": [{"step": "CHCN* → CN* + CH*", "times": "1/3", "values": "as above"}, {"step": "H2(g) → H2*", "times": "11/6", "rev-vdW-DF2": [-0.05, 0.0, 5.8, 5.7, 5.7], "r²SCAN+rVV10": [-0.05, 0.0, 5.8, 5.7, 5.7], "optB88-vdW": [-0.06, 0.0, 5.8, 5.7, 5.7], "RPBE": [0.01, 0.01, 5.8, 5.7, 5.7]}, {"step": "C2* + CH* → CHCC*", "times": "1/3", "values": "as above"}, {"step": "H2* → 2 H*", "times": "11/6", "rev-vdW-DF2": [-0.36, 0.49, 6.2, 6.9, 7.3], "r²SCAN+rVV10": [-0.34, 0.64, 4.6, 5.6, 6.2], "optB88-vdW": [-0.46, 0.47, 6.5, 7.1, 7.5], "RPBE": [-0.26, 0.63, 4.7, 5.7, 6.3], "bonds_at_the_saddle": "H–H 0.97 Å", "log10_prefactor": 11.2}, {"step": "CHCC* + H* → CH2CC*", "times": "1/3", "values": "as above"}, {"step": "CH2CC* + H* → CH2CCH*", "times": "1/3", "values": "as above"}, {"step": "CH2CCH* + H* → CH2CCH2*", "times": "1/3", "values": "as above"}, {"step": "CH2CCH2* → CH2CCH2(g)", "times": "1/3", "values": "as above"}, {"step": "CN* + H* → HCN*", "times": "1/3", "values": "as above"}, {"step": "HCN* → HCN(g)", "times": "1/3", "values": "as above"}, {"step": "Cl* + H* → HCl*", "times": "7/3", "rev-vdW-DF2": [1.66, 1.69, -4.7, -1.6, 0.5], "r²SCAN+rVV10": [1.69, 1.73, -5.1, -2.0, 0.2], "optB88-vdW": [1.81, 1.86, -6.5, -3.1, -0.8], "RPBE": [1.66, 1.71, -4.9, -1.8, 0.4], "bonds_at_the_saddle": "Cl–H 1.47 Å", "log10_prefactor": 13.2}, {"step": "HCl* → HCl(g)", "times": "7/3", "rev-vdW-DF2": [0.33, 0.33, 11.0, 11.5, 11.9], "r²SCAN+rVV10": [0.34, 0.34, 10.8, 11.4, 11.8], "optB88-vdW": [0.35, 0.35, 10.8, 11.4, 11.8], "RPBE": [-0.02, 0.0, 13.0, 13.1, 13.1], "log10_prefactor": 14.4}]}]}, "competing_reactions": {"fastest_steps_of_each_reactant_and_ligand": {"Cu(iPr-amd)*": [{"step": "Cu(iPr-amd)* → Cu* + iPr-amd*", "values": "as above"}, {"step": "Cu(iPr-amd)* → Cu(CH3CH(CH3)NC(CH2)NCH(CH3)CH3)* + H*", "rev-vdW-DF2": [0.15, 1.22, 1.8, 3.7, 5.1], "r²SCAN+rVV10": [0.27, 1.24, 1.6, 3.6, 4.9], "optB88-vdW": [0.04, 1.24, 1.6, 3.6, 4.9], "RPBE": [0.4, 1.6, -2.2, 0.4, 2.3], "bonds_at_the_saddle": "C–H 1.59 Å", "log10_prefactor": 14.5}, {"step": "Cu(iPr-amd)* + H* → Cu* + HiPr-amd*", "rev-vdW-DF2": [0.21, 1.36, -1.3, 1.2, 2.9], "r²SCAN+rVV10": [0.45, 1.39, -1.6, 0.9, 2.7], "optB88-vdW": [0.17, 1.49, -2.6, 0.1, 2.0], "RPBE": [0.45, 1.44, -2.1, 0.5, 2.4], "bonds_at_the_saddle": "Cu–N 2.07 Å, N–H 1.41 Å", "log10_prefactor": 13.2}, {"step": "Cu(iPr-amd)* → Cu(iPr-amd)(g)", "rev-vdW-DF2": [4.29, 4.29, -24.9, -17.2, -11.7], "r²SCAN+rVV10": [4.74, 4.74, -29.7, -21.1, -15.1], "optB88-vdW": [4.44, 4.44, -26.5, -18.5, -12.9], "RPBE": [2.65, 2.65, -7.5, -2.8, 0.5], "log10_prefactor": 20.6}], "AlCl3*": [{"step": "AlCl3* → AlCl2* + Cl*", "values": "as above"}, {"step": "AlCl3* → AlCl3(g)", "rev-vdW-DF2": [2.21, 2.21, -6.3, -2.4, 0.3], "r²SCAN+rVV10": [2.38, 2.38, -8.1, -3.8, -0.9], "optB88-vdW": [2.28, 2.28, -7.0, -3.0, -0.2], "RPBE": [1.41, 1.41, 2.2, 4.6, 6.3], "log10_prefactor": 17.1}], "H2*": [{"step": "H2* → H2(g)", "values": "as above"}, {"step": "H2* → 2 H*", "values": "as above"}], "iPr-amd*": [{"step": "iPr-amd* → CH3CH(CH3)NCCH3* + CH3CH(CH3)N*", "values": "as above"}, {"step": "iPr-amd* → CH3CH(CH3)NC(CH2)NCH(CH3)CH3* + H*", "rev-vdW-DF2": [0.36, 1.44, -0.1, 2.2, 3.8], "r²SCAN+rVV10": [0.39, 1.56, 1.1, 2.9], "optB88-vdW": [0.31, 1.43, 0.0, 2.2, 3.8], "RPBE": [0.72, 1.8, -3.9, -1.0, 1.1], "bonds_at_the_saddle": "C–H 1.87 Å", "log10_prefactor": 14.8}]}, "the_precursor_alone": {"about": "One dose and purge of the precursor on the clean face at 400 °C, in rev-vdW-DF2's simulation.", "gases_given_off_less_taken_up_per_nm2": {"H2(g)": 7.9, "CH3CH(CH3)NCHCH3(g)": 2.7, "[Cu(iPr-amd)]2(g)": -2.5, "CH3CCH(g)": 0.62, "CH2CCH2(g)": 0.22, "C2H2(g)": 0.12, "CH3CH(CH3)NCCH2(g)": 0.097}, "left_on_each_nm2": {"CHCN*": 2.5, "CH2C(CH2)N*": 1.7, "Al(iPr-amd)*": 1.5, "Cu*": 0.51, "C*": 0.44, "Al*": 0.33}, "one_of_its_routes": "26/5 CuAl(s) + [Cu(iPr-amd)]2(g) → 4/5 Cu9Al4(s) + 2 Al(iPr-amd)*", "steps": [{"step": "[Cu(iPr-amd)]2(g) → 2 Cu(iPr-amd)*", "values": "as above"}, {"step": "Cu(iPr-amd)* → Cu* + iPr-amd*", "times": "2", "values": "as above"}, {"step": "Cu* → Cu(s)", "times": "2", "values": "as above"}, {"step": "9/5 CuAl(s) → 1/5 Cu9Al4(s) + Al*", "times": "26/9", "reaction_energy_eV": {"rev-vdW-DF2": 0.4, "r²SCAN+rVV10": 0.63, "optB88-vdW": 0.31, "RPBE": 0.45}}, {"step": "Al* + iPr-amd* → Al(iPr-amd)*", "times": "2", "rev-vdW-DF2": [0.44, 1.07, 1.5, 3.5, 4.9], "r²SCAN+rVV10": [0.37, 1.17, 0.4, 2.6, 4.1], "optB88-vdW": [0.51, 1.11, 1.1, 3.1, 4.6], "RPBE": [0.43, 1.29, -0.8, 1.5, 3.2], "bonds_at_the_saddle": "Al–N 2.53 Å", "log10_prefactor": 12.9}, {"step": "9/4 Cu(s) + Al* → 1/4 Cu9Al4(s)", "times": "8/9", "reaction_energy_eV": {"rev-vdW-DF2": -0.84, "r²SCAN+rVV10": -1.13, "optB88-vdW": -0.69, "RPBE": -0.91}}]}, "by_thermodynamics": {"about": "Each reactant's most favourable overall reaction by itself or with the film, whatever its rate, among the calculated solids and this network's gases, by rev-vdW-DF2's free energy at 300 °C.", "[Cu(iPr-amd)]2": {"reaction": "134/5 CuAl(s) + [Cu(iPr-amd)]2(g) → 16/5 Cu9Al4(s) + 5/2 Al4C3(s) + 4 AlN(s) + 17/2 CH4(g)", "electronic energy, and free energy at 200, 300 and 400 °C with each gas at 1 bar, in eV": {"rev-vdW-DF2": [-16.46, -21.68, -22.56, -23.44], "r²SCAN+rVV10": [-18.46, -23.69, -24.56, -25.44], "optB88-vdW": [-18.21, -23.44, -24.31, -25.19], "RPBE": [-13.8, -19.03, -19.9, -20.79]}, "agreement": "The functionals agree on the sign at 300 °C, where they differ by up to 4.66 eV, or 20% of its mean size."}, "AlCl3": {"reaction": "AlCl3(g) → 1/2 [AlCl3]2(g)", "electronic energy, and free energy at 200, 300 and 400 °C with each gas at 1 bar, in eV": {"rev-vdW-DF2": [-0.63, -0.22, -0.14, -0.06], "r²SCAN+rVV10": [-0.72, -0.3, -0.23, -0.15], "optB88-vdW": [-0.65, -0.24, -0.16, -0.08], "RPBE": [-0.46, -0.05, 0.03, 0.11]}, "agreement": "The functionals disagree on the sign at 300 °C, where they differ by up to 0.26 eV, or 186% of its mean size."}, "H2": "none"}, "decomposition_in_the_gas": {"method": "Single points in Gaussian bases in our DFT code, on PBE0-D3(BJ) structures, for the single steps that a search with the learned potential OrbMol-v2 found likeliest. Saddles have transition-state theory's rates, and bonds that break without one a ceiling, from rejoining at every collision. The rates are for 10 Pa of the vapour in 100 Pa of N2, and are forward ones alone, so less is lost where the products rejoin. Surfaces, chains and routes of several steps aren't counted, and can be far faster. Against 5 measured rates of silanes' and aluminium alkyls' eliminations at high pressure, the rates were off by a mean factor of 18.1 in ωB97M-V, 19.8 in PBE0-D3(BJ) and 86.0 in r²SCAN-D4. As free-energy barriers, in ωB97M-V, 8 differences between them of over 0.2 eV (0.68 on average) were 29% off, and 100% had the right sign. So ωB97M-V missed our pass mark (tenfold, with differences under 50% off and 85% right in sign). No transition metal's rate was checked, nor the slowing at low pressure. These rates aren't in the simulation.", "[Cu(iPr-amd)]2": {"fastest_at_400_°C": "Cu(iPr-amd) → CuH + CH3CH(CH3)NC(CH3)NC(CH3)CH3", "doubts": ["These are the rates of the route through single Cu(iPr-amd) alone, and neither the vapour's rate nor a ceiling on it: at 300 °C it's mostly oligomers, which may decompose far faster by themselves."], "log10 of the calculated channels' forward rate per second at 200, 300 and 400 °C": {"ωB97M-V": [-9.6, -4.2, -0.9], "PBE0-D3(BJ)": [-11.1, -5.0, -1.5], "r²SCAN-D4": [-12.3, -6.6, -3.1], "ωB97M(2)": [-13.4, -6.9, -2.8]}, "notes_on_the_results": {"doubts": ["The splitting of Cu2(iPr-amd)2 isn't counted as decomposition. In ωB97M-V, under 0.1% of the formula units in 10 Pa are single Cu(iPr-amd) at 100 °C, and under 0.1% at 400 °C. The total lacks their reactions with each other, and the oligomers' own channels."]}}, "AlCl3": {"fastest_at_400_°C": "AlCl3 → AlCl2 + Cl", "log10 of a ceiling on the calculated channels' forward rate per second at 200, 300 and 400 °C": {"ωB97M-V": [-40.4, -30.4, -24.0], "PBE0-D3(BJ)": [-38.6, -28.8, -22.6], "r²SCAN-D4": [-38.8, -29.1, -22.9], "ωB97M(2)": [-39.3, -29.6, -23.4], "CCSD(T)": [-39.3, -29.6, -23.4]}, "notes_on_the_results": {"doubts": ["The splitting of Al2Cl6 isn't counted as decomposition. In ωB97M-V, 0.134% of the formula units in 10 Pa are single AlCl3 at 100 °C, and 99.8% at 400 °C. The total lacks their reactions with each other, and the oligomers' own channels."]}}, "H2": {"fastest_at_400_°C": "H2 → 2 H", "log10 of a ceiling on the calculated channels' forward rate per second at 200, 300 and 400 °C": {"ωB97M-V": [-39.8, -31.6, -25.8], "PBE0-D3(BJ)": [-38.0, -30.1, -24.5], "r²SCAN-D4": [-39.4, -31.3, -25.6], "ωB97M(2)": [-39.8, -31.6, -25.8], "CCSD(T)": [-40.2, -31.9, -26.1]}}}}, "simulated_growth": {"about": "Simulated every 25 °C. Growth is the metal's atoms a nm² in the last cycle, and counts from 0.15. It's unlimited, as in chemical vapour deposition, if it's over 30 or if a dose of the precursor by itself still deposits over a quarter as much after 200 to 1,900 s of it, on the shared steps, which lack any traps or routes that this cycle's add. That deposit may then still be changing, by tenfold or more. What one reactant deposits otherwise is named at about that share, and etching is a net loss of the metal. Such rates assume an endless supply of gas. Self-limited growth needn't be saturated, since the cycle may clear the residues that stop a reactant by itself. A window is where growth is self-limited, the metal's share of the deposit is within 9 at.% of the film's, the precursor doesn't go on depositing with its residues, and no foreign solid is named. One is named only if it's favoured at the end of every dose (in unlimited growth, of the precursor's), among the elements and the incomplete set of compounds, nearly all binary, that were calculated. The face also has to hold over one atom a nm² of each of its foreign elements, even if only in whole ligands, so a solid may be favoured within a window too. Of several, the one that gains most for each of its atoms is named, though another may be more stable. All four functionals put every checked deposition from a halide, a carbonyl or RuO4 too far uphill, by about half of its enthalpy's mean size, so a lack of growth, or etching, may be false even where they agree.", "doubt": "Any metal from the precursor by itself grows at this compound face's rates, though it would soon cover the face, so such growth may be false. As the precursor lands, a ligand already lets go of much of its hold on the metal, so its binding includes that, and its first barriers aren't those of the whole molecule. Whether a search finds such a form is partly chance, and can make similar precursors' binding differ by over 2 eV. The precursor's carbon has no sink in the model's main runs, so any that stays shuts the face, and limits the growth by assumption. A lack of deposition by the precursor alone, or a window's upper end, is therefore no sign that it's stable. In the other limit, if its carbon can also become graphite with no barrier, which may be too easy, the precursor alone first goes on depositing at 525 °C in rev-vdW-DF2. Only bare C atoms and chains become graphite, so any other fragments can jam the face, and delay that by over 100 K. Near or below the simulated amounts of Cl*, DFT's layers rebuild the face or react, so their saturation is unsure, and a real face may go on reacting.", "rev-vdW-DF2": {"outcomes": {"50 to 125 °C": "no growth of CuAl", "150 to 400 °C": "no growth of CuAl, with solid C favoured", "425 to 450 °C": "self-limited growth, off the film's composition, with solid C favoured", "475 to 525 °C": "self-limited growth, off the film's composition", "550 to 600 °C": "unlimited growth, off the film's composition, with solid C favoured", "625 to 650 °C": "etching"}, "°C": [100, 150, 200, 250, 300, 350, 400], "Cu in a cycle": [0, 0, 0, -0.0094, 0.014, 0.024, 0.15], "Al in a cycle": [0, 0, 0, -0.015, 0, 0, 0], "Cu from the precursor alone, with no sink for its carbon": [0, 0, 0, 0, 0, 0.0081, 0], "Cu from the precursor alone, if its residues can form solids, and its carbon graphite, with no barrier": [0, 0, 0, 0, 0, 0.0079, 0], "still_changing_in_the_last_cycle": "50 and 225 °C", "earlier_cycles_that_did_grow_where_the_last_doesn't,_if_ten_or_more": {"50 °C": 17, "75 °C": 15, "100 °C": 14, "125 °C": 13, "300 °C": 38, "325 °C": 17}, "C left in broken ligands by its first dose": [3.1, 12, 12, 12, 12, 12, 11], "at_400_°C_where_the_cycles_give_no_growth": {"left_on_each_nm2": {"Cu*": 8.2, "CHCN*": 5.1, "Cl*": 3.7, "C*": 0.19}, "most_limiting_step": "CHCN* → CN* + CH*, in the dose and purge of H2. Its barrier on the bare face is 2.12 eV. Made ten times faster both ways, it raises the growth a few cycles later from 0.15 to 1, the most of 39 tried that pile up no residue. Over the last 20 of 200 more cycles the mean growth is 1 with that haste, and 0.15 without."}}, "r²SCAN+rVV10": {"outcomes": {"50 to 175 °C": "no growth of CuAl", "200 to 425 °C": "no growth of CuAl, with solid C favoured", "450 to 475 °C": "self-limited growth, off the film's composition, with solid C favoured", "500 to 525 °C": "self-limited growth, off the film's composition", "550 to 650 °C": "unlimited growth, off the film's composition, with solid C favoured"}, "°C": [100, 150, 200, 250, 300, 350, 400], "Cu in a cycle": [0.033, 0, 0, 0, -0.0051, 0.02, 0.075], "Al in a cycle": [0, 0, -0.0053, -0.0062, -0.0083, 0, 0.019], "Cu from the precursor alone, with no sink for its carbon": [0, 0, 0, 0, 0, 0, 0], "Cu from the precursor alone, if its residues can form solids, and its carbon graphite, with no barrier": [0, 0, 0, 0, 0, 0, 0], "still_changing_in_the_last_cycle": "100, 275 and 350 to 400 °C", "where_the_film_loses_almost_only_Al,_which_can't_last": "200 °C", "C left in broken ligands by its first dose": [2.8, 11, 12, 14, 11, 12, 11], "at_400_°C_where_the_cycles_give_no_growth": {"left_on_each_nm2": {"CHCN*": 4.9, "Cu*": 3.7, "Cl*": 3.0, "CH2C(CH2)N*": 0.27}, "most_limiting_step": "Cu(iPr-amd)* → Cu* + iPr-amd*, in the dose and purge of [Cu(iPr-amd)]2. Its barrier on the bare face is 1.06 eV. Made ten times faster both ways, it raises the growth a few cycles later from 0.077 to 0.23, the most of 39 tried that pile up no residue. Over the last 20 of 200 more cycles the mean growth is 0.19 with that haste, and 0.084 without. It makes a bare adatom, which real growth may not need."}}, "optB88-vdW": {"outcomes": {"50 to 125 °C": "no growth of CuAl", "150 to 375 °C": "no growth of CuAl, with solid C favoured", "400 to 450 °C": "self-limited growth, off the film's composition, with solid C favoured", "475 to 575 °C": "self-limited growth, off the film's composition", "600 °C": "unlimited growth, off the film's composition, with solid C favoured", "625 °C": "etching", "650 °C": "etching; a dose converts or removes nearly all of the main solid within reach, so the amounts may depend on that assumed depth"}, "°C": [100, 150, 200, 250, 300, 350, 400], "Cu in a cycle": [0, 0, -0.012, -0.018, 0.0059, 0.013, 0.36], "Al in a cycle": [0, 0, -0.013, -0.025, 0, 0, 0], "Cu from the precursor alone, with no sink for its carbon": [0, 0, 0, 0, 0, 0, 0], "Cu from the precursor alone, if its residues can form solids, and its carbon graphite, with no barrier": [0, 0, 0, 0, 0, 0.0073, 0], "still_changing_in_the_last_cycle": "225 to 275 °C", "earlier_cycles_that_did_grow_where_the_last_doesn't,_if_ten_or_more": {"50 °C": 13, "75 °C": 12, "100 °C": 14, "125 °C": 10, "300 °C": 16}, "C left in broken ligands by its first dose": [11, 12, 12, 12, 12, 12, 11], "at_375_°C_where_the_cycles_give_no_growth": {"left_on_each_nm2": {"Cu*": 8.2, "Cl*": 6.2, "CHCN*": 5.2, "C*": 0.29}, "most_limiting_step": "CHCN* → CN* + CH*, in the dose and purge of H2. Its barrier on the bare face is 2.05 eV. Made ten times faster both ways, it raises the growth a few cycles later from 0.056 to 0.3, the most of 41 tried that pile up no residue. Over the last 20 of 200 more cycles the mean growth is 0.31 with that haste, and 0.056 without."}}, "RPBE": {"outcomes": {"50 to 150 °C": "no growth of CuAl", "175 to 375 °C": "no growth of CuAl, with solid C favoured", "400 to 450 °C": "self-limited growth, off the film's composition, with solid C favoured", "475 °C": "unlimited growth, off the film's composition, with solid C favoured", "500 °C": "etching", "525 to 650 °C": "etching; a dose converts or removes nearly all of the main solid within reach, so the amounts may depend on that assumed depth"}, "°C": [100, 150, 200, 250, 300, 350, 400], "Cu in a cycle": [0, 0.0094, 0, 0, 0, 0.049, 0.22], "Al in a cycle": [0, 0, 0, 0, 0, 0, 0], "Cu from the precursor alone, with no sink for its carbon": [0, 0, 0.023, 0, 0, 0, 0], "Cu from the precursor alone, if its residues can form solids, and its carbon graphite, with no barrier": [0, 0, 0.023, 0, 0, 0.013, 0.0054], "still_changing_in_the_last_cycle": "50, 175 and 300 °C", "earlier_cycles_that_did_grow_where_the_last_doesn't,_if_ten_or_more": {"50 °C": 36, "75 °C": 13, "100 °C": 43, "125 °C": 14, "150 °C": 14, "175 °C": 14, "200 °C": 18, "225 °C": 26}, "C left in broken ligands by its first dose": [0, 0.014, 0.36, 4.1, 11, 11, 11], "at_375_°C_where_the_cycles_give_no_growth": {"left_on_each_nm2": {"Cu*": 8.2, "CHCN*": 4.8, "Cl*": 3.8, "CH2C(CH2)N*": 0.28}, "most_limiting_step": "CH2CN* + H* → CH2CNH*, in the dose and purge of H2. Its barrier on the bare face is 1.33 eV. Made ten times faster both ways, it raises the growth a few cycles later from 0.096 to 0.52, the most of 33 tried that pile up no residue. Over the last 20 of 200 more cycles the mean growth is 0.51 with that haste, and 0.096 without."}}, "rev-vdW-DF2, if every adsorbate crowds every other": {"50 to 175 °C": "no growth of CuAl", "200 to 400 °C": "no growth of CuAl, with solid C favoured", "425 to 500 °C": "self-limited growth, off the film's composition, with solid C favoured", "525 to 575 °C": "self-limited growth, off the film's composition", "600 to 625 °C": "unlimited growth, off the film's composition, with solid C favoured", "650 °C": "no growth of CuAl"}, "rev-vdW-DF2, if a metal atom can join or leave the film with one halogen, as at a kink": {"50 to 125 °C": "no growth of CuAl", "150 to 400 °C": "no growth of CuAl, with solid C favoured", "425 to 450 °C": "self-limited growth, off the film's composition, with solid C favoured", "475 to 525 °C": "self-limited growth, off the film's composition", "550 to 600 °C": "unlimited growth, off the film's composition, with solid C favoured", "625 to 650 °C": "etching"}}, "one_simulated_cycle": {"about": "Cycle 20 of rev-vdW-DF2's simulation at 425 °C, on each nm². Only the largest amounts are given.", "doses": [{"dose": "[Cu(iPr-amd)]2", "gases_given_off_less_taken_up": {"H2(g)": 2.4, "CH3CH(CH3)NCHCH3(g)": 0.64, "[Cu(iPr-amd)]2(g)": -0.42, "CH3CCH(g)": 0.13, "CH2CCH2(g)": 0.077, "HCN(g)": 0.034, "CH3CH(CH3)NCCH2(g)": 0.025}, "left_after_its_purge": {"Cu*": 8.2, "CHCN*": 4.8, "Cl*": 3.2, "C*": 0.6, "CHCC*": 0.23}, "change_in_solids": {"Cu(s)": 0.84}}, {"dose": "AlCl3", "gases_given_off_less_taken_up": {"AlCl3(g)": -1.5, "HCN(g)": 0.24, "AlHCl2(g)": 0.066, "HCl(g)": 0.01, "[AlCl3]2(g)": -0.0076}, "left_after_its_purge": {"Cu*": 8.2, "Cl*": 6.0, "CHCN*": 4.6, "C*": 0.83, "CHCC*": 0.22, "CuCl*": 0.056}, "change_in_solids": {"Cu(s)": -0.037}}, {"dose": "H2", "gases_given_off_less_taken_up": {"H2(g)": -3.1, "HCl(g)": 2.9, "HCN(g)": 0.73, "CH3(g)": 0.43, "CH2CCH2(g)": 0.22, "CH4(g)": 0.17, "C2H4(g)": 0.14}, "left_after_its_purge": {"Cu*": 8.2, "CHCN*": 3.8, "Cl*": 3.2, "C*": 0.51}, "change_in_solids": {"Cu(s)": 0.037}}]}, "simulated_window_up_to_400_°C": {"rev-vdW-DF2": "none", "r²SCAN+rVV10": "none", "optB88-vdW": "none", "RPBE": "none", "agreement": "No functional has one.", "rev-vdW-DF2, if every adsorbate crowds every other": "none", "rev-vdW-DF2, if a metal atom can join or leave the film with one halogen, as at a kink": "none", "self-limited growth, without the window's other conditions": {"rev-vdW-DF2": "none", "r²SCAN+rVV10": "none", "optB88-vdW": "400 °C", "RPBE": "400 °C"}}}